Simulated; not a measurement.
{"formula": "Ag2CrSe2F", "space_group": "Pmmn", "property": "magnetic ground state among collinear orders", "method": {"name": "r²SCAN", "program": "dft", "known_error": "On metals of V to Ni other than oxides and halides in our tests, it told rightly whether a magnet has a net moment or is an antiferromagnet in 82 of 96, made strong magnets' net moments 14% too large on average, and gave moments to 13 of 22 that have no magnetic order. Its competing phases and elements may have used one too. Put on one zero, their energies agreed within 0.13 meV per atom in nine of ten, but about one magnetic run in fifty ended in another state."}, "notes": ["The moments are spins alone, and a site's is that within a sphere whose radius is about 0.4 of its atom's shortest bond.", "A label such as Se1 counts that element's sites, in the structure's order.", "In our tests r²SCAN made most magnetic metals' net moments too large, a few by over half. A weak moment can be several times too large, and even a large one may not be real."], "caution": "Some of these results are doubtful; see the notes after them.", "values": {"magnetic_order": "ferromagnetic", "kind_of_order_is_decided_in_this_method": false, "net_moment_μB_per_formula_unit": 3.0, "magnetisation_T": 0.32, "site_moments_μB": {"Cr": 2.94, "Se1": -0.14, "Se2": -0.05}, "list_of_orders": [{"order": "spins opposed in none of the Cr–Cr pairs at 3.70 Å, none at 3.79 Å, none at 4.97 Å and all at 10.29 Å", "energy_meV_per_magnetic_atom": -0.2}, {"order": "parallel spins", "energy_meV_per_magnetic_atom": 0}, {"order": "spins opposed in none of the Cr–Cr pairs at 3.70 Å, 1/4 at 3.79 Å, half at 4.97 Å and 3/4 at 10.29 Å", "energy_meV_per_magnetic_atom": 18.8}, {"order": "spins opposed in none of the Cr–Cr pairs at 3.70 Å, half at 3.79 Å, all at 4.97 Å and half at 10.29 Å", "energy_meV_per_magnetic_atom": 35}]}, "structure": {"origin_choice": 2, "cell": {"a": 3.697, "b": 4.971, "c": 11.994}, "sites": [["Ag", "2a", 0.25, 0.25, 0.0869], ["Ag", "2a", 0.25, 0.25, 0.8107], ["Cr", "2a", 0.25, 0.25, 0.4089], ["Se", "2b", 0.25, 0.75, 0.4458], ["Se", "2b", 0.25, 0.75, 0.7394], ["F", "2b", 0.25, 0.75, 0.0431]], "relaxed_in": "r²SCAN", "starting_structure": "a calculated one, made by putting other elements into a structure from the Materials Project or the Crystallography Open Database and relaxing it with the learned potential PET-OMat"}, "ground_state": {"method": "r²SCAN", "program": "dft", "energy_above_hull_meV_per_atom": 224}, "notes_on_the_results": {"notes": ["By their coarse meshes of k-points, the list's energies can be several meV off.", "The magnetic order is undecided, since the lowest states are too close to rank with confidence. One of them has opposed spins and no net moment, and the values are for another. The pairs that Se bridges at over 140° are Cr–Se–Cr at 4.97 Å (160°).", "No state is clearly lower than this one, of those found from nine collinear starts. The list's distances and energies, per Cr, are from rougher runs with fewer k-points, on the structure relaxed from parallel spins. With the full k-points, and relaxed only where that promised a gain, the best other state lies 0.2 meV per Cr lower. That is so slight that parallel spins are shown by convention. The list leaves out further states, from +46 up.", "It is a half-metal, with its gap in the minority spin.", "The ground state's bands, in r²SCAN, touch or overlap only slightly, and that functional can close a real gap."]}}